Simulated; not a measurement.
{"formula": "RbHg2GaF8", "space_group": "P-1", "property": "spin–orbit splittings at the band edges", "method": {"name": "r²SCAN with spin–orbit coupling", "program": "dft", "known_error": "In our tests on 11 semiconductors with no atom heavier than tellurium, r²SCAN's split-off energies were typically 5% under the measured ones (in Carrier and Wei, arXiv:cond-mat/0403409), while its gaps are usually too narrow, and its spin splittings have had only one test against measurement (Sakano et al., arXiv:1205.3005)."}, "notes": ["The bands, and so the gap, were made self-consistent with spin–orbit coupling, with no atom moved.", "The crystal has an inversion, which with time reversal keeps every level twofold, so no band's spins are split.", "Coordinates of k are in the reciprocal axes of the conventional cell.", "The remaining notes are on the crystal's structure and ground state.", "The gap of a halide in r²SCAN is typically 25 to 35% too narrow, by our tests."], "caution": "The crystal's structure or ground state is in some doubt; see the notes after the results.", "values": {"r²SCAN_gap_without_the_coupling_eV": 2.73, "r²SCAN_gap_with_the_coupling_eV": 2.7, "valence_top_at": "near k = (0.33, 0, −0.38)", "conduction_bottom_at": "Γ", "valence_spin_splitting_meV": 0, "valence_spin_splitting_coefficient_α_eV_Å": 0, "conduction_spin_splitting_meV": 0, "conduction_spin_splitting_coefficient_α_eV_Å": 0}, "structure": {"cell": {"a": 5.303, "b": 5.263, "c": 7.099, "alpha": 64.93, "beta": 86.04, "gamma": 81.93}, "sites": [["Rb", "1a", 0, 0, 0], ["Hg", "2i", 0.4703, 0.3828, 0.2842], ["Ga", "1b", 0, 0, 0.5], ["F", "2i", -0.0215, 0.6951, 0.7586], ["F", "2i", 0.237, 0.7549, 0.4196], ["F", "2i", 0.2861, 0.1062, 0.5884], ["F", "2i", 0.4814, 0.2581, 0.9904]], "relaxed_in": "r²SCAN", "starting_structure": "a calculated one from the Alexandria database"}, "ground_state": {"method": "r²SCAN", "program": "dft", "energy_above_hull_meV_per_atom": 57, "magnetic_order": "none"}, "notes_on_the_results": {"notes": ["Without the coupling, neither edge is a threefold level that lies clear of the other bands, so no split-off energy is given.", "The remaining notes are on the crystal's structure and ground state.", "The crystal's relaxation moved far from the starting structure."]}, "run_times": {"this_property": ["r²SCAN+SOC single point with band energies (12 atoms, 60 k-points, with a search for the band edges over many further k-points): 25 s on 16 vCPUs (Intel Xeon)."]}}